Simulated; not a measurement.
{"material": "amorphous SiO₂/largely crystalline HfO₂ with an oxide layer of 50% Ce and 50% Cs, at 3.6×10¹⁴ cations/cm²", "family": "thinner and thicker dipole layers between amorphous silica and largely crystalline hafnia", "design": {"dopant": "Ce", "codopant": "Cs", "share": 50, "cations": 4}, "added_cations_1e14_per_cm2": {"Ce": 1.81, "Cs": 1.81}, "method": "Learned potentials made this structure. NEP89 quenched the two films, and PET-MAD relaxed them, and then, with every mass set to 25 u, melted the middle of the stack at 5000 K, held it at 3200 K for 4.5 ps, cooled it to 1400 K in 9 ps and then to 100 K, and relaxed it. r²SCAN at 500 eV (PAW, Γ point, dipole correction) then relaxed it for up to 12 steps, towards 0.12 eV/Å. Atoms tagged 0 stayed where the potentials put them, and those tagged 2 moved as one body. The undoped stacks' and crystalline oxides' values were calculated beforehand in the DFT code, with the same PAW files. A threshold shift is the vacuum step of a blank, which is the same stack with a layer of HfO₂, less this stack's. The blank's layer has as many cations as this one. What HSE06 adds to the blank is taken from a blank with eight. No cell was tested for whether bonds still join the silica to the hafnia.", "check_against_measurements": "At this dose the method failed its check. With La, Al and Y, mean shifts from the blank were 0.165 V off, where predicting no shift gives 0.166, though the three came out in the measured order. From the stack with no layer, which wasn't the check's zero, they were 0.05 V off. The measured values were interpolated or scaled from other doses, and the other elements and quantities are unchecked at this one. No measured shift was compared for Ce. No measured shift was compared for Cs.", "limits": "There is no silicon channel, gate metal or fixed charge, and the layer was put at the interface by hand. The potentials have no explicit long-range electrostatics. PET-MAD's energies favour large dipoles more than r²SCAN's do, so it probably exaggerates differences between layers. The slab's free faces can set its gap. The melt's height is fixed by an assumed volume for each oxide, which the added thickness mostly repeats.", "note": "This is one small glass. Its step scatters from glass to glass by 0.6 to 1.2 V, depending on the layer, so only the mean of many is a prediction. A state's shares are as the DFT code divides it among the atoms, and another division would give other shares.", "zero_of_the_shifts": "The blank only adds HfO₂ to HfO₂, which should shift nothing, yet its vacuum step lies 0.21 ± 0.05 V from that of the stack with no layer, for an unknown cause. So the zero of these shifts is unsure by about that much, and those from the blank were mostly more negative than the measured ones.", "threshold_shift_of_all_cells_V": {"mean": -0.886, "standard_error": 0.075, "cells": 119, "mean_from_the_stack_with_no_layer": -0.658}, "r2SCAN": {"vacuum_step_hafnia_less_silica_eV": -1.375, "slab_gap_eV": 1.641, "highest_filled_state_shares": {"Si": 0.0, "O": 0.91, "Hf": 0.02, "Cs": 0.0, "Ce": 0.06}, "lowest_empty_state_shares": {"Si": 0.0, "O": 0.04, "Hf": 0.0, "Cs": 0.0, "Ce": 0.95}, "threshold_shift_V": -0.488, "largest_force_left_eV_per_angstrom": 0.186, "dopants": {"Ce": {"effective_coordination_number": 3.91, "oxygen_bond_angstrom": 2.182, "share_of_its_oxygens_on_Si": 0.33, "share_of_its_oxygens_on_Hf": 0.67}, "Cs": {"effective_coordination_number": 6.44, "oxygen_bond_angstrom": 3.078, "share_of_its_oxygens_on_Si": 0.44, "share_of_its_oxygens_on_Hf": 0.75}}, "Si_O_Si_bridges": 45, "oxygens_on_one_Si": 6, "O_O_bonds": 0}, "structure_from_the_learned_potentials": {"cell_angstrom": [10.5, 10.5, 28.0], "elements": "Si O Si O O O O O O Si O O O O Si Si O Si O Si O O O O Si O Si Si O O Si O O Si Si Si O O O Si O Si O O O Si Si Si Si O O O O O O O O O O O Si Si O O Si O O Si O O O O Hf O O O O O O O O O O O Hf Hf Hf O Hf O O O O O Hf Hf O O Hf O Hf O O O Hf O O O O Hf Hf O O Hf O O O O Hf Hf O O Hf Hf O O Hf O O Hf O O O Hf Hf O O O Hf O Hf O Hf O Cs Cs O O Ce O Ce O O", "tags": "111010101100101011100001100001100000100110101101111001101110001000011100111121222112111212221112212122221211222122212111211211122111122112212222111111111", "positions_angstrom": [[4.855, 9.442, 11.625], [10.331, 1.704, 10.587], [1.206, 8.227, 10.952], [9.895, 1.526, 6.201], [3.839, 2.38, 12.699], [2.95, 8.216, 5.479], [4.369, 8.473, 12.789], [3.954, 6.67, 8.903], [5.98, 3.861, 12.631], [7.32, 4.153, 11.821], [7.539, 0.433, 5.432], [5.524, 9.154, 5.404], [1.26, 6.692, 11.61], [8.316, 4.594, 7.844], [7.783, 9.723, 11.453], [4.426, 3.384, 8.726], [2.251, 2.136, 10.5], [7.16, 4.762, 8.942], [0.47, 4.09, 11.554], [0.412, 2.685, 6.744], [1.203, 8.597, 7.39], [1.874, 0.763, 8.368], [1.94, 2.366, 6.327], [7.156, 6.308, 9.488], [8.095, 6.618, 10.788], [10.326, 4.081, 6.179], [7.068, 9.426, 5.874], [8.041, 10.284, 8.473], [0.317, 2.795, 8.372], [5.134, 8.704, 10.183], [10.146, 2.687, 11.908], [9.375, 7.399, 7.424], [2.1, 6.208, 6.973], [9.219, 7.242, 5.807], [4.06, 9.236, 6.133], [2.875, 1.327, 7.178], [10.433, 2.025, 13.337], [3.12, 4.274, 8.398], [8.546, 5.795, 5.482], [5.09, 2.902, 13.623], [6.356, 9.795, 12.208], [1.636, 7.568, 6.2], [8.168, 8.163, 11.182], [5.764, 4.244, 8.373], [7.393, 3.84, 10.246], [3.707, 1.886, 11.168], [8.265, 1.59, 6.309], [3.955, 8.282, 9.174], [0.527, 5.51, 10.761], [4.646, 2.842, 10.242], [7.648, 10.38, 10.002], [0.289, 7.352, 5.274], [3.415, 0.221, 6.134], [9.505, 5.921, 10.456], [2.589, 8.574, 10.093], [9.588, 9.929, 8.138], [7.517, 5.765, 12.059], [4.086, 0.316, 11.21], [8.768, 10.492, 12.452], [7.849, 1.303, 7.888], [10.303, 8.498, 8.187], [2.657, 5.803, 8.448], [1.344, 5.634, 9.376], [7.112, 9.356, 7.506], [8.732, 4.411, 6.3], [4.313, 8.902, 7.684], [8.168, 8.371, 5.272], [1.05, 1.798, 9.453], [0.72, 9.059, 12.234], [0.09, 8.234, 9.75], [4.19, 2.051, 7.824], [7.878, 3.098, 5.808], [4.46, 9.973, 17.307], [5.274, 6.197, 14.744], [1.103, 6.424, 18.989], [6.188, 1.824, 14.12], [1.085, 4.3, 22.727], [8.248, 3.227, 18.538], [4.586, 4.3, 22.727], [1.086, 9.549, 22.727], [9.838, 1.89, 20.718], [4.634, 5.934, 19.122], [6.371, 3.489, 16.851], [8.086, 9.548, 22.726], [9.791, 9.338, 13.774], [8.278, 10.156, 17.316], [4.902, 4.892, 16.305], [4.587, 9.548, 22.727], [2.99, 7.026, 18.462], [6.337, 9.866, 20.907], [6.335, 1.892, 20.718], [9.837, 9.865, 20.906], [2.545, 8.752, 17.399], [6.539, 6.036, 16.959], [9.747, 7.14, 18.49], [2.835, 8.398, 22.298], [4.583, 7.108, 22.665], [5.244, 9.06, 15.728], [9.837, 3.149, 22.3], [8.23, 0.698, 19.058], [4.587, 5.733, 21.197], [8.088, 4.299, 22.728], [8.089, 7.107, 22.668], [4.588, 1.858, 22.674], [6.309, 7.118, 18.649], [2.836, 4.617, 20.909], [2.853, 0.854, 16.974], [8.427, 10.334, 15.234], [9.837, 4.613, 20.905], [6.337, 3.148, 22.3], [9.837, 8.397, 22.298], [8.082, 5.955, 19.095], [1.086, 7.107, 22.671], [4.588, 0.486, 21.202], [2.831, 7.144, 20.713], [4.76, 8.417, 18.519], [1.087, 1.858, 22.673], [10.11, 8.976, 17.739], [8.102, 4.663, 17.123], [1.094, 10.146, 17.016], [2.838, 1.896, 20.719], [1.122, 3.18, 18.332], [9.966, 2.123, 18.676], [2.836, 3.15, 22.302], [1.087, 0.653, 19.064], [9.921, 1.046, 16.987], [2.79, 2.096, 18.627], [6.338, 4.616, 20.909], [6.337, 7.141, 20.715], [6.185, 2.2, 18.442], [8.772, 3.586, 15.554], [4.548, 0.75, 19.059], [7.731, 8.41, 18.105], [8.088, 0.483, 21.2], [1.086, 5.735, 21.197], [0.698, 9.653, 15.161], [4.357, 3.659, 14.842], [8.086, 1.857, 22.669], [1.088, 0.486, 21.2], [4.372, 3.215, 18.242], [8.089, 5.732, 21.198], [9.84, 7.141, 20.715], [6.336, 8.398, 22.297], [2.838, 9.869, 20.91], [2.378, 7.315, 14.398], [1.299, 3.76, 15.328], [9.634, 5.959, 16.958], [8.464, 7.943, 14.04], [6.21, 7.925, 14.236], [6.34, 0.585, 17.223], [8.32, 1.889, 14.442], [8.56, 3.185, 12.304], [3.241, 5.848, 16.881]]}, "structure_after_r2SCAN": {"cell_angstrom": [10.5, 10.5, 28.0], "elements": "Si O Si O O O O O O Si O O O O Si Si O Si O Si O O O O Si O Si Si O O Si O O Si Si Si O O O Si O Si O O O Si Si Si Si O O O O O O O O O O O Si Si O O Si O O Si O O O O Hf O O O O O O O O O O O Hf Hf Hf O Hf O O O O O Hf Hf O O Hf O Hf O O O Hf O O O O Hf Hf O O Hf O O O O Hf Hf O O Hf Hf O O Hf O O Hf O O O Hf Hf O O O Hf O Hf O Hf O Cs Cs O O Ce O Ce O O", "tags": "111010101100101011100001100001100000100110101101111001101110001000011100111121222112111212221112212122221211222122212111211211122111122112212222111111111", "positions_angstrom": [[4.961, 9.45, 11.66], [10.356, 1.71, 10.534], [1.268, 8.272, 10.898], [9.895, 1.526, 6.201], [3.892, 2.467, 12.735], [2.95, 8.216, 5.479], [4.589, 8.42, 12.806], [3.954, 6.67, 8.903], [6.156, 3.757, 12.654], [7.451, 4.115, 11.812], [7.539, 0.433, 5.432], [5.524, 9.154, 5.404], [1.242, 6.76, 11.623], [8.316, 4.594, 7.844], [7.877, 9.738, 11.417], [4.426, 3.384, 8.726], [2.281, 2.089, 10.532], [7.168, 4.742, 8.946], [0.535, 4.08, 11.585], [0.412, 2.685, 6.744], [1.203, 8.597, 7.39], [1.874, 0.763, 8.368], [1.94, 2.366, 6.327], [7.169, 6.282, 9.515], [8.139, 6.598, 10.784], [10.326, 4.081, 6.179], [7.068, 9.426, 5.874], [8.041, 10.284, 8.473], [0.317, 2.795, 8.372], [5.159, 8.736, 10.186], [10.225, 2.622, 11.892], [9.375, 7.399, 7.424], [2.1, 6.208, 6.973], [9.219, 7.242, 5.807], [4.06, 9.236, 6.133], [2.875, 1.327, 7.178], [10.589, 1.81, 13.23], [3.12, 4.274, 8.398], [8.546, 5.795, 5.482], [5.196, 2.883, 13.651], [6.471, 9.864, 12.202], [1.636, 7.568, 6.2], [8.14, 8.124, 11.257], [5.764, 4.244, 8.373], [7.448, 3.81, 10.24], [3.747, 1.891, 11.208], [8.265, 1.59, 6.309], [3.998, 8.28, 9.169], [0.562, 5.522, 10.797], [4.652, 2.85, 10.25], [7.585, 10.314, 9.964], [0.289, 7.352, 5.274], [3.415, 0.221, 6.134], [9.544, 5.905, 10.438], [2.614, 8.576, 10.011], [9.588, 9.929, 8.138], [7.621, 5.726, 12.073], [4.158, 0.334, 11.318], [8.926, 10.602, 12.197], [7.849, 1.303, 7.888], [10.303, 8.498, 8.187], [2.657, 5.803, 8.448], [1.378, 5.644, 9.414], [7.112, 9.356, 7.506], [8.732, 4.411, 6.3], [4.313, 8.902, 7.684], [8.168, 8.371, 5.272], [1.084, 1.803, 9.441], [0.994, 9.268, 12.103], [0.086, 8.25, 9.757], [4.19, 2.051, 7.824], [7.878, 3.098, 5.808], [5.295, 10.267, 17.021], [5.961, 6.196, 14.576], [1.957, 6.768, 18.752], [6.2, 1.732, 14.176], [1.968, 4.679, 22.47], [9.133, 3.571, 18.177], [5.469, 4.68, 22.471], [1.969, 9.928, 22.471], [10.721, 2.27, 20.461], [5.484, 6.286, 18.881], [7.234, 3.579, 16.423], [8.969, 9.927, 22.47], [10.265, 9.981, 13.601], [9.185, 10.451, 17.15], [5.546, 5.037, 16.202], [5.47, 9.928, 22.471], [3.837, 7.395, 18.236], [7.22, 10.245, 20.651], [7.218, 2.272, 20.462], [10.72, 10.245, 20.65], [3.397, 9.09, 17.142], [7.266, 6.197, 16.775], [10.6, 7.443, 18.234], [3.718, 8.778, 22.042], [5.466, 7.488, 22.408], [6.02, 9.242, 15.527], [10.72, 3.528, 22.044], [9.022, 1.069, 18.813], [5.47, 6.113, 20.941], [8.972, 4.679, 22.472], [8.972, 7.486, 22.411], [5.471, 2.238, 22.418], [7.157, 7.424, 18.391], [3.719, 4.997, 20.652], [3.703, 1.181, 16.712], [9.077, 10.87, 15.156], [10.72, 4.992, 20.648], [7.22, 3.528, 22.044], [10.72, 8.777, 22.042], [8.942, 6.294, 18.841], [1.97, 7.486, 22.415], [5.471, 0.866, 20.945], [3.714, 7.524, 20.457], [5.634, 8.768, 18.284], [1.97, 2.237, 22.417], [10.997, 9.306, 17.564], [8.92, 5.007, 16.785], [1.936, 10.482, 16.736], [3.721, 2.275, 20.463], [2.018, 3.542, 18.023], [10.881, 2.51, 18.428], [3.72, 3.53, 22.046], [1.993, 1.051, 18.826], [10.805, 1.367, 16.817], [3.667, 2.438, 18.349], [7.221, 4.996, 20.653], [7.22, 7.521, 20.459], [7.073, 2.455, 18.203], [9.409, 3.98, 15.151], [5.433, 1.121, 18.794], [8.602, 8.675, 17.796], [8.971, 0.863, 20.944], [1.969, 6.115, 20.941], [1.35, 10.042, 14.945], [4.678, 3.778, 14.888], [8.97, 2.236, 22.413], [1.971, 0.865, 20.944], [5.285, 3.581, 17.964], [8.972, 6.112, 20.942], [10.723, 7.521, 20.459], [7.22, 8.778, 22.041], [3.721, 10.249, 20.654], [2.535, 7.329, 14.364], [1.784, 3.615, 14.826], [10.471, 6.258, 16.684], [8.966, 8.498, 13.984], [6.758, 7.981, 14.007], [7.203, 0.883, 16.96], [8.27, 2.279, 14.647], [8.687, 3.166, 12.321], [4.005, 6.161, 16.714]]}, "run_times": ["melt and quench of 2 cells with the learned potential PET-MAD, 64 runs (153 atoms): 3,071 to 5,132 s each on 4 vCPUs (AMD EPYC, Intel Xeon).", "r²SCAN relaxation, 125 runs (153 atoms): 310 to 4,930 s each on 16 vCPUs (AMD EPYC, Intel Xeon).", "HSE06 single point, 4 runs (153 atoms): 398 to 984 s each on 16 vCPUs (AMD EPYC, Intel Xeon).", "r²SCAN relaxation, with no result as it passed its time limit: 21,604 s on 16 vCPUs (AMD EPYC)."]}